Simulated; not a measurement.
{"formula": "MgInGaSe4", "space_group": "I-4", "property": "second-order optical susceptibility", "method": {"name": "r²SCAN perturbation theory to third order, for the electrons at low frequency with the ions held, on the structure from r²SCAN+rVV10", "program": "The DFT code, with our own scripts for the figures over directions", "known_error": "In our tests on 17 crystals with gaps over 1.5 eV in r²SCAN, a main entry was typically 15% from the one measured with infrared light and at worst 3 times it, in NaNO₂, and small entries were far rougher."}, "notes": ["The response has local fields but no excitons, and keeps r²SCAN's own gap, which is about 2.1 eV on its k-mesh, though a mesh can miss the band edges.", "d is half of χ⁽²⁾, in Voigt's notation with x, y and z along a, b and c. Symmetry, and Kleinman's at low frequency, gives the entries that aren't listed, and all change sign in the inverted crystal.", "A powder's d is Kurtz and Perry's root mean square over orientations, which ignores phase matching. The largest d is a size, without its sign.", "The remaining notes are on the crystal's structure and ground state.", "The gap in r²SCAN+rVV10 is typically 20 to 30% too narrow, by our tests."], "structure": {"cell": {"a": 5.708, "c": 11.333}, "sites": [["Mg", "2a", 0, 0, 0], ["In", "2c", 0, 0.5, 0.25], ["Ga", "2b", 0, 0, 0.5], ["Se", "8g", 0.2142, 0.2604, 0.629]], "relaxed_in": "r²SCAN+rVV10", "starting_structure": "a calculated one, made by putting other elements into a structure from the Materials Project or the Crystallography Open Database and relaxing it with the learned potential PET-OMat"}, "values": {"powder_d_pm_per_V": 24.5, "largest_d_with_pump_and_harmonic_polarised_alike_pm_per_V": 33.5, "light_polarised_for_that_d": "at θ = 55° from z and φ = −37° from x", "d_pm_per_V": {"d14": 27.8, "d31": -8.33}, "refractive_indices_for_light_polarised": {"across c": 2.449, "along c": 2.493}, "miller_ratio_pm_per_V": 0.188}, "ground_state": {"method": "r²SCAN+rVV10", "program": "dft", "energy_above_hull_meV_per_atom": 6, "magnetic_order": "none"}, "notes_on_the_results": {"notes": ["Miller's ratio is the powder's d over the cube of the mean linear susceptibility. The run bounds its own numerical error at 0.01 pm/V in an entry of d."]}, "run_times": {"this_property": ["r²SCAN DFPT Raman tensors and χ⁽²⁾ with their ground state (7 atoms, 4×4×4 k-mesh, 9×9×9 k-mesh for the density and further k-points of its own for the field's response): 4.8 min on 16 vCPUs (Intel Xeon)."]}}